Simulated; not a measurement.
{"formula": "MnSnS4", "space_group": "P2/m", "property": "relaxed structure and formation energy", "method": {"name": "r²SCAN+rVV10", "program": "dft", "known_error": "On layered crystals in our tests, it missed measured formation enthalpies by 0.08 eV per atom and volumes by 1.9% on average. Its competing phases and elements may have used any of our builds. Put on one zero, their energies agreed within 0.13 meV per atom in nine of ten, but about one magnetic run in fifty ended in another state."}, "notes": ["A learned potential took the relaxation's first steps, and DFT finished it. No distortion of lower symmetry was looked for, except any that an order of spins or orbitals brings, so the crystal may be unstable against one.", "The values with spin–orbit coupling rest on a further run, with no atom moved and the spins started along c. All the others leave it out.", "The hull is built from a list of measured and predicted phases of these elements, in the same method. Most of those were relaxed by a learned potential and then loosely by DFT, which in a few left the potential's cell as it was.", "In our tests the cohesive energies of 22 transition metals missed by 0.4 eV per atom on average, and a compound carries its elements' errors in proportion.", "A label such as S1 counts that element's sites, in the structure's order.", "Our list of phases has no other structure of this formula, so none was compared.", "Its gap is called direct or indirect in the zone of the magnetic cell, which is twice as large as the crystal's primitive cell and folds its bands.", "Without a U, the gap in r²SCAN+rVV10 of a compound with moments on an open d shell can be several times too narrow.", "r²SCAN+rVV10 can choose the wrong magnetic order, or give one to a crystal that really has none."], "values": {"formation_energy_eV_per_atom": -0.615, "energy_above_hull_meV_per_atom": 46, "cohesive_energy_eV_per_atom": 3.82, "band_gap_eV": 0.45, "gap_is_direct": false, "least_direct_gap_eV": 0.93, "density_g_per_cm3": 4.04, "volume_Å3_per_atom": 20.69, "magnetic_order": "antiferromagnetic", "kind_of_order_is_decided_in_this_method": true, "net_moment_μB_per_formula_unit": 0.0, "formation_energy_with_spin_orbit_eV_per_atom": -0.612, "band_gap_with_spin_orbit_eV": 0.44, "dimensions_of_bonding": 2, "is_polar": false, "nearest_neighbours_Å": {"Mn–S": 2.38, "Sn–S": 2.54}, "neighbours": {"Mn": "6 S (2 at 2.38 and 4 at 2.39 Å) [MnS₆ octahedron, angles 84 to 96°]", "Sn": "6 S at 2.54 Å [SnS₆ octahedron, angles 85 to 95°]", "S1": "1 Mn at 2.38 Å and 2 Sn at 2.54 Å", "S2": "2 Mn at 2.39 Å and 1 Sn at 2.54 Å"}, "shortest_distances_of_other_pairs_Å": {"Mn–Sn": 3.53, "Mn–Mn": 3.54, "Sn–Sn": 3.54}, "lowest_mixture_of_other_formulas": [{"formula": "MnS2", "space_group": "P-3m1", "share_of_atoms": 0.5, "formation_energy_eV_per_atom": -0.8, "structure_is_by_analogy": true}, {"formula": "SnS2", "space_group": "P-3m1", "share_of_atoms": 0.5, "formation_energy_eV_per_atom": -0.521, "structure_is_from": "the Materials Project"}], "energy_above_that_mixture_meV_per_atom": 46}, "structure": {"cell": {"a": 6.118, "b": 3.535, "c": 5.741, "beta": 90.24}, "sites": [["Mn", "1a", 0, 0, 0], ["Sn", "1e", 0.5, 0.5, 0], ["S", "2m", 0.3141, 0, 0.2472], ["S", "2n", 0.1447, 0.5, 0.7681]], "relaxed_in": "r²SCAN+rVV10", "before_relaxation": {"source": "a calculated one from the Alexandria database", "space_group": "P2/m", "cell": {"a": 6.19, "b": 3.542, "c": 6.416, "beta": 90.88}, "sites": [["Mn", "1a", 0, 0, 0], ["Sn", "1e", 0.5, 0.5, 0], ["S", "2m", 0.312, 0, 0.2213], ["S", "2n", 0.1394, 0.5, 0.7927]]}}, "notes_on_the_results": {"notes": ["Through its 6 S, Mn shares edges with 2 Mn and 4 Sn. Through its 6 S, Sn shares edges with 4 Mn and 2 Sn.", "The strongest bonds, judged by their lengths, form layers, and the shortest contact between those is S–S at 3.54 Å.", "The formation energy is relative to antiferromagnetic δ-Mn (lower in r²SCAN+rVV10 than its usual form), grey Sn and orthorhombic S₈."]}, "run_times": {"relaxation_and_ground_state": ["The learned potential PET-OMat, first guess at the structure, which DFT may not use (6 atoms): 8 s on 4 vCPUs (Intel Xeon).", "r²SCAN+rVV10 single point, 5 runs (6 atoms, spin-polarised): from 9 s (60 k-points) to 14 s (252 k-points, light settings) on 4 vCPUs (AMD EPYC), summing to 60 s.", "r²SCAN+rVV10 single point, 18 runs (spin-polarised): from 6 s (6 atoms, 288 k-points, light settings) to 16 s (24 atoms, 80 k-points, light settings) on 16 vCPUs (AMD EPYC), summing to 2.7 min.", "r²SCAN+rVV10 relaxation, 4 runs (spin-polarised): from 7 s (6 atoms, 144 k-points, 5 steps) to 31 s (6 atoms, 672 k-points, 5 steps) on 16 vCPUs (AMD EPYC), summing to 85 s.", "r²SCAN+rVV10 single point with band energies, 4 runs (12 atoms, spin-polarised): from 7 s (48 k-points, bands at 13 k-points) to 23 s (336 k-points, bands at 169 k-points) on 16 vCPUs (AMD EPYC), summing to 65 s.", "r²SCAN+rVV10+SOC single point with band energies (12 atoms, 48 k-points, bands at 13 k-points): 75 s on 16 vCPUs (AMD EPYC).", "Together these used 1.8 vCPU-hours."]}}